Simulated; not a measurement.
{"formula": "V2MoRh", "space_group": "P4/mmm", "property": "optical response and colour of a metal", "method": {"name": "r²SCAN", "program": "dft", "known_error": "In our tests on 21 metals, its reflectance near 633 nm missed the measured one by 4 percentage points in the median, but by 19 to 28 in copper, TiN and AuAl₂, and in an earlier test by 38 in VN."}, "notes": ["The spectrum is that of independent particles, without local fields or spin–orbit coupling. The free electrons' damping isn't calculated, but taken as 0.1 eV. The transitions between bands are smeared by 0.1 eV, and their lifetimes, which would smooth peaks and dips, are left out.", "A reflectance is a flat surface's at normal incidence, and the colour is that of its mirror reflection in daylight. They and ε are means over polarisations. The film is free-standing and has that mean ε, and the sunlight is AM1.5G. The sphere is far smaller than the wavelength, and a value for a range is a mean over photon energy. The dip is the lowest clear local minimum from 390 to 750 nm, and its place is only rough.", "These are the figures of the magnetic order that is given, and can change much with that order. The plasma energy and colour can be far off if the moments are false.", "The lowest plasmon is taken as the first energy at which ε₁ rises through zero with an ε₂ under 2, or under 5 if that zero is sharp. The strongest peak of energy loss can lie far higher. Over 8 eV ε₁ often grazes zero, so the plasmon can be many eV wide, and another zero could have counted. Its energy hasn't been tested against measurement."], "caution": "The crystal's structure or ground state is in some doubt; see the notes after the results.", "structure": {"cell": {"a": 3.039, "c": 6.046}, "sites": [["V", "2g", 0, 0, 0.2419], ["Mo", "1c", 0.5, 0.5, 0], ["Rh", "1d", 0.5, 0.5, 0.5]], "relaxed_in": "r²SCAN", "starting_structure": "a calculated one from the Alexandria database"}, "values": {"unscreened_plasma_energy_of_free_electrons_eV": 4.3, "polarisation_of_plasmon_and_onset": "none, as they are those of the mean ε", "lowest_plasmon_eV": 10.96, "interband_onset_eV": null, "reflectance_percent": {"450 nm": 60, "550 nm": 64, "633 nm": 67, "650 nm": 68}, "permittivity_at_633_nm": {"ε1": -9.1, "ε2": 37}, "dip_in_reflectance": {"wavelength_nm": 420, "reflectance_percent": 59}, "interband_ε2": {"0.5 eV": 91, "0.75 eV": 71, "1 eV": 74, "1.25 eV": 53, "1.5 eV": 59, "2 eV": 36, "3 eV": 24, "5 eV": 11}, "plasmonic_quality_−ε1/ε2_at_633_nm": 0.24, "colour_CIELAB": {"L*": 84, "a*": 2, "b*": 4, "C*": 4}, "sunlight_absorbed_by_an_opaque_piece_percent": 33, "daylight_through_a_10_nm_film_percent": 13, "width_of_hyperbolic_range_eV": 0.0, "absorption_of_a_small_sphere_in_water_um2_per_um3": {"400 to 700 nm": 9.3, "700 to 1350 nm": 2.5}, "mean_interband_ε2_from_800_to_2500_nm": 67}, "ground_state": {"method": "r²SCAN", "program": "dft", "energy_above_hull_meV_per_atom": 46, "magnetic_order": "ferrimagnetic", "kind_of_order_is_decided_in_this_method": false}, "notes_on_the_results": {"notes": ["The mean ε₁ first rises through zero at 0.64 eV, but with an ε₂ of 82 that is too damped to count as a plasmon. The lowest zero that is sharp, or has little loss, is the plasmon at 10.96 eV.", "The mean ε₂ of the transitions between bands is already over 1 at 0.3 eV, the lowest energy that is looked at, so no onset is given. A clear window, in which it stays under 1 just above the plasmon, is looked for only where the plasmon lies under 5 eV.", "At 633 nm, depending on the polarisation, it reflects 68% across c and 66% along c, a contrast of 3 points by the unrounded values.", "The absorption of a small sphere of it in water has no strong, clear peak between 0.5 and 5 eV, but rises to 35 μm² per μm³ by 5 eV. The sphere's plasmon needs ε₁ near −3.5 and a small ε₂.", "From 2.88 eV to 3.19 eV, ε₁ is negative for one polarisation and positive for another, and that is the widest of several such stretches. But to count as hyperbolic it has to be larger in size than ε₂ in both, and no such range is 0.05 eV wide. Within that stretch it comes nearest at 3.00 eV, where ε is −4.4 + 24i across c and 1.5 + 24i along c.", "The remaining notes are on the crystal's structure and ground state.", "The magnetic order is undecided, since the lowest states are too close to rank with confidence. DFT often gives a metal weak moments that the real one lacks, so this one's may not be real."]}, "run_times": {"this_property": ["r²SCAN single point with independent-particle optics (4 atoms, 3,872 k-points, 968-point k-mesh for the optics, 70 bands, k·p interpolation between the k-points, spin-polarised): 57 s on 4 vCPUs (AMD EPYC)."]}}